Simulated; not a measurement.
{"film": "amorphous ZrSiO₄", "guest": "Ru", "charge": "0", "method": "Plane-wave PAW DFT in our DFT code, at Γ, in fixed periodic cells with one added atom of the guest. Many starts were proposed by a learned potential, and r²SCAN found every structure here, with a cutoff of 330 eV, coarse grids and a held total spin. Energies are single points at those structures, with a free spin and the program's search for lower electronic states, in r²SCAN, r²SCAN+rVV10 and PBEsol at 570 eV, and in HSE06 and DD-PBE0 at 510 eV. (The cutoffs are smooth, and the program's warnings quote their upper ends, 10% higher.) Another method may prefer another site, spin or path than r²SCAN's. DD-PBE0 is PBE0 with 1/ε∞ of exact exchange, here 0.3. A full shell with a wide gap was tested for a magnetic state only in r²SCAN. There is no spin–orbit coupling, and no thermal or zero-point term. A cell's highest filled and lowest empty Kohn–Sham levels are given where they lie at the guest, shifted for its images, which can put them outside the gap.", "cells": "The film is modelled by 6 periodic cells, with no surface, which were chosen from 8 for a low energy, a wide gap and few dangling bonds. First the learned potential PET-MAD-S 1.6 quenched them from the melt at a median rate of about 70 K/ps, with springs to keep hot anions from pairing. r²SCAN, in an earlier build of our DFT code, then aged each by keeping whichever of over 100 local disturbances lowered it, and r²SCAN+rVV10 relaxed it to zero stress. This record uses 2 of them.", "check_against_measurements": "This film and charge haven't been checked. In the method's main check, which it missed, singly charged ions' barriers in SiO₂ and As₂Se₃ were about a quarter too low. Six looser comparisons were from 56% too low to 31% too high, and four disputed or doubtful measurements were missed by factors of 2 to 9.", "known_errors": "Cells' barriers scatter by a median 21% of their mean. A missed chain leaves a barrier too high, and a missed site too low. Searched twice as hard from another seed, 11 barriers under 2.8 eV moved by a mean of 7% (37% at worst). Higher ones are usually too high: 11 moved by a mean of 12% (39% at worst), mostly downwards. The RPA, at r²SCAN's structures, differed from 113 full shells' barriers by a mean of 4%, and VASP's r²SCAN from 14 barriers by 1%. In cells four times as large, 9 barriers at charge +1 moved by a mean of 1.4%, and 3 other saddles weren't found again. Real films have rarer and deeper traps, and other defects, than a few small cells do.", "film_alone": {"atoms_in_a_cell": {"O": 72, "Si": 18, "Zr": 18}, "density_g_per_cm3": 3.84, "r²SCAN_permittivity_at_Γ_as_a_median_of_three_cells": {"static": 10.43, "optical": 3.29}, "gap_at_Γ_eV": {"r²SCAN": 4.34, "r²SCAN+rVV10": 4.32, "PBEsol": 3.81, "HSE06": 5.51, "DD-PBE0": 6.78}}, "definitions": "A cell's barrier is the highest top on the lowest chain of hops found that takes the guest from its lowest site to a site at least 10 Å away, and counts from the lowest site. The search, in r²SCAN, pulled the guest from the low sites in many directions, ran elastic bands between some of them, converged the saddles that mattered, and relaxed to both sides of each. The other methods were run only at the first site and r²SCAN's one or two highest tops, so they can miss their own highest. It's that atom's own barrier, with no field and no other defect. The charge is the whole cell's, and the barrier has no correction for its images. The film's strain energy is that of its atoms as they stand, with the guest taken away, over the untouched film. Its lasting change compares the last site with the first, each emptied and relaxed. Two of the film's atoms count as bonded up to 0.33 Å over their covalent radii's sum, unless both are Si, Ge, B or P and they share two or more N, O or C neighbours. A bond is listed as broken or made only if their distance also changes by over 0.5 Å, and a metal's contacts with metals, Si or Ge aren't listed.", "this_charge's_mean_energy_over_the_stablest_at_mid-gap_eV": {"r²SCAN": 0.63, "HSE06": 1.15}, "mean_barrier_eV": {"r²SCAN": 2.11, "r²SCAN+rVV10": 2.14, "PBEsol": 2.2, "HSE06": 2.13, "DD-PBE0": 2.16}, "methods_spread_percent_of_r²SCAN's": 4, "methods_agree_on_the_cells'_order": true, "rates": {"about": "log₁₀ of the rate a second of such a move, from each method's mean barrier, with an assumed prefactor of 10¹³ a second, no field, and the film and the charge unchanged. An error of 0.2 eV is 1.5 powers of ten at 400 °C.", "100 °C": {"r²SCAN": -15.5, "r²SCAN+rVV10": -15.9, "PBEsol": -16.7, "HSE06": -15.8, "DD-PBE0": -16.2, "r²SCAN's_slowest_and_fastest_cells": [-15.6, -15.3]}, "400 °C": {"r²SCAN": -2.8, "r²SCAN+rVV10": -3.0, "PBEsol": -3.5, "HSE06": -2.9, "DD-PBE0": -3.2, "r²SCAN's_slowest_and_fastest_cells": [-2.8, -2.7]}}, "by_cell": {"cell 1": {"search": "22 paths that a learned potential proposed, 911 pulls and 37 bands met 365 sites and 133 converged saddles, in 36,718 force calls, of which the last 7,673 gained little or nothing. It had gone on from a lower site that was found after it first ended.", "barrier_eV": {"r²SCAN": 2.12, "r²SCAN+rVV10": 2.11, "PBEsol": 2.08, "HSE06": 2.15, "DD-PBE0": 2.17}, "r²SCAN": {"lowest_site": {"film's_bonds_changed": {"broken": {"Zr–O": 1}, "made": {"Zr–O": 2}}, "neighbours_Å": "O 1.96, O 2.06, O 2.12, Zr 2.55, O 2.69", "guest's_Bader_charge_e": 0.34, "cell's_moment_μB": 0.0, "guest's_Hirshfeld_moment_μB": 0.01, "highest_filled_level": {"over_the_film's_valence_edge_eV": 2.05, "share_on_the_guest": 0.67}, "lowest_empty_level": {"over_the_film's_valence_edge_eV": 3.59, "share_on_the_guest": 0.62}, "film's_strain_energy_eV": 2.43, "atoms_within_3.6_Å_of_the_guest_xyz": "O 0.04 1.59 -1.14; O 1.69 -0.03 1.18; O -0.25 -1.59 1.38; Zr -1.90 -0.13 1.69; O -0.64 -1.70 -1.99; Zr -1.02 -2.63 -0.26; Zr 0.22 2.92 0.39; Zr 1.84 -2.11 1.34; O -2.83 -1.74 0.56; Si 2.99 0.90 1.29; O -3.46 0.74 0.48; O 2.42 2.42 1.05"}, "highest_top": {"distance_from_the_lowest_site_Å": 7.1, "film's_bonds_changed_since_then": {"broken": {"Zr–O": 9}, "made": {"Zr–O": 7}}, "neighbours_Å": "O 2.02, O 2.04, O 2.05, Zr 2.54, Zr 2.61", "guest's_Bader_charge_e": 0.31, "cell's_moment_μB": 0.0, "guest's_Hirshfeld_moment_μB": 0.04, "highest_filled_level": {"over_the_film's_valence_edge_eV": 2.39, "share_on_the_guest": 0.63}, "lowest_empty_level": {"over_the_film's_valence_edge_eV": 3.74, "share_on_the_guest": 0.56}, "film's_strain_energy_eV": 2.65, "atoms_within_3.6_Å_of_the_guest_xyz": "O 1.59 0.54 -1.12; O -1.80 0.29 -0.90; O -1.12 -0.12 1.72; Zr 0.17 2.30 -1.08; Zr 0.76 -0.96 2.31; O 2.44 -1.03 0.94; Si 2.86 0.15 -0.16; Si -3.00 -0.39 -0.14; Zr -0.87 1.86 2.38; O 0.06 -2.85 -1.39; O 0.28 -0.50 -3.20; O -0.79 3.07 0.71; O -2.69 -1.70 0.79; O 0.87 0.92 3.11; O -0.19 -2.91 1.77; Si 0.61 -2.02 -2.70; O 3.13 1.43 0.81"}, "hops": [{"top_eV": 0.58, "neighbours_at_the_top_Å": "O 2.09, O 2.09, O 2.27, O 2.33, Zr 2.50, Zr 2.67", "next_site_eV": 0.53, "neighbours_there_Å": "O 2.04, O 2.10, O 2.20, O 2.40, Zr 2.55", "guest_moves_Å": 1.8, "film's_largest_move_Å": 1.9, "lesser_sites_passed": 4}, {"top_eV": 1.09, "neighbours_at_the_top_Å": "O 1.98, O 2.17, O 2.53, O 2.57, Zr 2.62", "next_site_eV": 0.91, "neighbours_there_Å": "O 1.98, O 2.04, O 2.19, Zr 2.62, O 2.70, Zr 2.73", "guest_moves_Å": 3.6, "film's_largest_move_Å": 0.5, "lesser_sites_passed": 6}, {"top_eV": 1.75, "neighbours_at_the_top_Å": "O 2.10, O 2.22, Zr 2.29, O 2.44, O 2.56, O 2.63", "next_site_eV": 1.09, "neighbours_there_Å": "O 2.14, O 2.14, O 2.16, O 2.17, Zr 2.46, Zr 2.55, O 2.71", "guest_moves_Å": 3.2, "film's_largest_move_Å": 1.0, "lesser_sites_passed": 3}, {"top_eV": 1.83, "neighbours_at_the_top_Å": "O 2.00, O 2.06, Si 2.33, O 2.39, O 2.52, O 2.67, Zr 2.89, Zr 2.91", "next_site_eV": 0.83, "neighbours_there_Å": "O 1.99, O 2.10, O 2.11, Si 2.19, Zr 3.06", "guest_moves_Å": 1.0, "film's_largest_move_Å": 1.2}, {"top_eV": 2.12, "neighbours_at_the_top_Å": "O 2.02, O 2.04, O 2.05, Zr 2.54, Zr 2.61", "next_site_eV": 1.27, "neighbours_there_Å": "O 1.99, O 2.07, O 2.10, O 2.22, Zr 2.45", "guest_moves_Å": 1.4, "film's_largest_move_Å": 1.3, "lesser_sites_passed": 2}, {"top_eV": 2.04, "neighbours_at_the_top_Å": "O 2.07, O 2.13, O 2.14, O 2.31", "next_site_eV": 0.59, "neighbours_there_Å": "O 2.06, O 2.15, O 2.18, O 2.25", "guest_moves_Å": 3.7, "film's_largest_move_Å": 0.9, "lesser_sites_passed": 8}], "film's_bonds_changed_at_the_end": {"broken": {"Zr–O": 6}, "made": {"Zr–O": 4}}, "lasting_change_in_the_film_eV": -0.58}}, "cell 2": {"search": "10 paths that a learned potential proposed, 291 pulls and 17 bands met 176 sites and 40 converged saddles, in 12,447 force calls, of which the last 4,275 gained little or nothing.", "barrier_eV": {"r²SCAN": 2.09, "r²SCAN+rVV10": 2.17, "PBEsol": 2.32, "HSE06": 2.11, "DD-PBE0": 2.16}, "r²SCAN": {"lowest_site": {"film's_bonds_changed": "none", "neighbours_Å": "O 2.07, O 2.10, O 2.10, O 2.20, Zr 2.43", "guest's_Bader_charge_e": 0.4, "cell's_moment_μB": 0, "highest_filled_level": {"over_the_film's_valence_edge_eV": 2.39, "share_on_the_guest": 0.76}, "film's_strain_energy_eV": 1.1, "atoms_within_3.6_Å_of_the_guest_xyz": "O -0.31 1.54 1.34; O 0.04 -1.58 -1.38; O -1.81 -0.95 0.47; O 1.62 1.39 -0.51; Zr 0.93 0.21 -2.24; Si -2.70 -0.76 -0.96; Si -1.56 2.54 0.96; O -2.53 0.63 -1.76; Si 2.53 1.73 0.81; Zr 0.41 0.67 3.09; Zr 1.76 -2.57 -0.70; O 2.35 0.81 2.09; Si -2.27 -1.03 2.10; O -1.36 -0.10 3.01; O 3.03 -1.50 0.42; O -1.09 3.23 -0.44; O 2.44 -1.07 -2.29; O -2.98 1.82 0.74; O 0.74 -3.44 0.75"}, "highest_top": {"distance_from_the_lowest_site_Å": 6.9, "film's_bonds_changed_since_then": {"broken": {"Zr–O": 2}}, "neighbours_Å": "O 1.94, O 2.03, Zr 2.54", "guest's_Bader_charge_e": 0.35, "cell's_moment_μB": 0.0, "guest's_Hirshfeld_moment_μB": 0.02, "highest_filled_level": {"over_the_film's_valence_edge_eV": 2.28, "share_on_the_guest": 0.74}, "lowest_empty_level": {"over_the_film's_valence_edge_eV": 3.75, "share_on_the_guest": 0.66}, "film's_strain_energy_eV": 1.69, "atoms_within_3.6_Å_of_the_guest_xyz": "O 0.19 1.92 0.15; O -1.77 -0.51 0.86; Zr -1.54 1.56 1.28; Zr 1.57 1.71 1.67; O -0.71 -0.26 -3.02; O 2.98 1.33 -0.25; O 0.96 0.39 3.15; Si -2.36 -1.88 1.50; O 1.72 0.90 -2.89"}, "hops": [{"top_eV": 2.0, "top_is": "the highest point of a pull or a band, as no saddle converged", "neighbours_at_the_top_Å": "O 2.10, O 2.20, O 2.22, Si 2.52, O 2.55, Zr 2.64", "next_site_eV": 1.4, "neighbours_there_Å": "O 2.06, O 2.11, O 2.21, O 2.29, Zr 2.64", "guest_moves_Å": 2.7, "film's_largest_move_Å": 1.3, "lesser_sites_passed": 1}, {"top_eV": 1.67, "neighbours_at_the_top_Å": "O 2.03, O 2.05, O 2.14, Zr 2.60, O 2.63", "next_site_eV": 0.62, "neighbours_there_Å": "O 2.06, O 2.12, O 2.15, O 2.19, Zr 2.52, Zr 2.70", "guest_moves_Å": 3.2, "film's_largest_move_Å": 0.7, "lesser_sites_passed": 5}, {"top_eV": 1.95, "neighbours_at_the_top_Å": "O 2.11, O 2.14, O 2.28, Zr 2.33, O 2.48, O 2.51", "next_site_eV": 0.66, "neighbours_there_Å": "O 2.03, O 2.06, O 2.11, Zr 2.44", "guest_moves_Å": 3.1, "film's_largest_move_Å": 0.6, "lesser_sites_passed": 4}, {"top_eV": 2.09, "neighbours_at_the_top_Å": "O 1.94, O 2.03, Zr 2.54", "next_site_eV": 1.1, "neighbours_there_Å": "O 2.12, O 2.15, O 2.24, O 2.45, Zr 2.47", "guest_moves_Å": 4.1, "film's_largest_move_Å": 1.1, "lesser_sites_passed": 6}, {"top_eV": 1.63, "neighbours_at_the_top_Å": "O 2.13, O 2.19, Zr 2.41, O 2.62", "next_site_eV": 0.81, "neighbours_there_Å": "O 2.13, O 2.16, O 2.16, O 2.19, Zr 2.64, Zr 2.72", "guest_moves_Å": 2.3, "film's_largest_move_Å": 0.6, "lesser_sites_passed": 2}, {"top_eV": 1.32, "neighbours_at_the_top_Å": "O 2.10, O 2.13, O 2.42, Zr 2.51, O 2.66", "next_site_eV": 1.01, "neighbours_there_Å": "O 2.06, O 2.13, O 2.18, O 2.21, Zr 2.70, Zr 2.79", "guest_moves_Å": 1.6, "film's_largest_move_Å": 1.0}], "film's_bonds_changed_at_the_end": {"made": {"Zr–O": 2}}, "lasting_change_in_the_film_eV": 0.0}}}, "doubts": ["Some of these results are doubtful; see the notes after them."], "notes_on_the_results": {"doubts": ["At the highest top in cell 2, the state in DD-PBE0 has a moment of about 2 μB, but the structure was found with 0."]}, "run_times": ["further relaxations at one charge, in r²SCAN at the searches' cutoff, in our DFT code, 2 runs (109 atoms): 120 to 149 s each on one H100.", "a stretch of the search for hops, in r²SCAN at the searches' cutoff, in our DFT code, 7 runs (109 atoms): 467 to 1,310 s each on one H100.", "searches for saddles and their ends with a learned potential, and not DFT, 6 runs (109 atoms): 527 to 877 s each on one shared H100.", "saddles from proposed paths, in r²SCAN at the searches' cutoff, in our DFT code, 3 runs (109 atoms): 248 to 349 s each on one H100.", "bands that could complete a lower chain, in r²SCAN at the searches' cutoff, in our DFT code, 3 runs (109 atoms): 65 to 97 s each on one H100.", "relaxations of the film with the guest taken out, in r²SCAN at the searches' cutoff, in our DFT code, 3 runs (108 atoms): 120 to 308 s each on 4 vCPUs (AMD EPYC, AMD EPYC 9755).", "single points in r²SCAN, with the search for lower states, in our DFT code, 8 runs (108 to 109 atoms): 88 to 2,059 s each on 8 vCPUs (AMD EPYC 9755, Intel Xeon).", "single points in r²SCAN, then r²SCAN+rVV10, then PBEsol, with the search for lower states, in our DFT code, 6 runs (109 atoms): 315 to 1,740 s each on 8 vCPUs (AMD EPYC 9755).", "single points in HSE06, then DD-PBE0, with the search for lower states, in our DFT code, 6 runs (109 atoms): 39 to 98 s each on one H100."]}